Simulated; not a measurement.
{"series": "Responses to fields and strains: ZrO2 with n Ti on cation sites, in a cell of 32 formula units, as a (111) film at 0% strain", "what_changes": "the number n", "about": "These values are gathered from the members' own records, and the series may have further members that aren't given here. A pair of members is compared in the methods that have both. The methods disagree on it if two put it in opposite orders, each by more than any stated margin, and it's otherwise too close to tell if one is within that margin. Signs are counted likewise. A percentage is null where the mean size is within the margin. Agreement between methods doesn't show that they're right.", "quantities": [{"quantity": "the polar phase's static permittivity normal to the film", "methods_and_checks": ["DFT, for one domain at 0 K, from structures that the learned potential PET-MAD proposed. Each functional has its own relaxations. Against measurements, the static permittivity of stress-free cells in r²SCAN+rVV10 had errors of −31 to +145% (8 values) in HfO2 and its alloys and −11 to +27% (6 values) in ZrO2 and its alloys."], "members": [{"member": "n = 0 (Zr32O64)", "r²SCAN+rVV10": 25.1, "r²SCAN": 25.9, "PBEsol": 26.4, "LDA": 24.6}, {"member": "n = 2 (Zr30Ti2O64)", "r²SCAN+rVV10": 27.1, "r²SCAN": 28.3, "PBEsol": 28.5, "LDA": 26.3}, {"member": "n = 4 (Zr28Ti4O64)", "r²SCAN+rVV10": 29.3, "r²SCAN": 33.2, "PBEsol": 30.4, "LDA": 28.1}], "agreement": {"margin": 0.3, "all methods": {"on_each_member's_sign": {"agree": 3, "disagree": 0}, "on_each_pair's_order": {"agree": 3, "disagree": 0}}, "r²SCAN against r²SCAN+rVV10": {"on_each_member's_sign": {"agree": 3, "disagree": 0}, "on_each_pair's_order": {"agree": 3, "disagree": 0}, "mean_difference": 1.97, "mean_absolute_difference_as_percent_of_the_mean_size": 7.2, "mean_absolute_difference_in_changes_between_members_as_percent_of_their_mean_size": 73.8}, "PBEsol against r²SCAN+rVV10": {"on_each_member's_sign": {"agree": 3, "disagree": 0}, "on_each_pair's_order": {"agree": 3, "disagree": 0}, "mean_difference": 1.27, "mean_absolute_difference_as_percent_of_the_mean_size": 4.7, "mean_absolute_difference_in_changes_between_members_as_percent_of_their_mean_size": 7.1}, "LDA against r²SCAN+rVV10": {"on_each_member's_sign": {"agree": 3, "disagree": 0}, "on_each_pair's_order": {"agree": 3, "disagree": 0}, "mean_difference": -0.833, "mean_absolute_difference_as_percent_of_the_mean_size": 3.1, "mean_absolute_difference_in_changes_between_members_as_percent_of_their_mean_size": 16.7}}}, {"quantity": "the polar phase's e33, in C/m²", "methods_and_checks": ["DFT, for one domain at 0 K, from structures that the learned potential PET-MAD proposed. Each functional has its own relaxations. Signs are for an axis along the polarisation, as counted from the fluorite structure. This quantity wasn't checked against measurements in HfO2 or ZrO2."], "members": [{"member": "n = 0 (Zr32O64)", "r²SCAN+rVV10": -1.67, "r²SCAN": -1.49, "PBEsol": -1.57, "LDA": -1.78}, {"member": "n = 2 (Zr30Ti2O64)", "r²SCAN+rVV10": -2.17, "r²SCAN": -2.02, "PBEsol": -1.99, "LDA": -1.96}, {"member": "n = 4 (Zr28Ti4O64)", "r²SCAN+rVV10": -2.9, "r²SCAN": -2.65, "PBEsol": -2.56, "LDA": -2.2}], "agreement": {"margin": 0.015, "all methods": {"on_each_member's_sign": {"agree": 3, "disagree": 0}, "on_each_pair's_order": {"agree": 3, "disagree": 0}}, "r²SCAN against r²SCAN+rVV10": {"on_each_member's_sign": {"agree": 3, "disagree": 0}, "on_each_pair's_order": {"agree": 3, "disagree": 0}, "mean_difference": 0.193, "mean_absolute_difference_as_percent_of_the_mean_size": 8.6, "mean_absolute_difference_in_changes_between_members_as_percent_of_their_mean_size": 8.1}, "PBEsol against r²SCAN+rVV10": {"on_each_member's_sign": {"agree": 3, "disagree": 0}, "on_each_pair's_order": {"agree": 3, "disagree": 0}, "mean_difference": 0.207, "mean_absolute_difference_as_percent_of_the_mean_size": 9.2, "mean_absolute_difference_in_changes_between_members_as_percent_of_their_mean_size": 19.5}, "LDA against r²SCAN+rVV10": {"on_each_member's_sign": {"agree": 3, "disagree": 0}, "on_each_pair's_order": {"agree": 3, "disagree": 0}, "mean_difference": 0.267, "mean_absolute_difference_as_percent_of_the_mean_size": 15.1, "mean_absolute_difference_in_changes_between_members_as_percent_of_their_mean_size": 65.9}}}, {"quantity": "the polar phase's d33 with its plane clamped, in pm/V", "methods_and_checks": ["DFT, for one domain at 0 K, from structures that the learned potential PET-MAD proposed. Each functional has its own relaxations. Signs are for an axis along the polarisation, as counted from the fluorite structure. This quantity wasn't checked against measurements in HfO2 or ZrO2."], "members": [{"member": "n = 0 (Zr32O64)", "r²SCAN+rVV10": -2.36, "r²SCAN": -2.54, "PBEsol": -2.19, "LDA": -1.89}, {"member": "n = 2 (Zr30Ti2O64)", "r²SCAN+rVV10": -2.29, "r²SCAN": -2.96, "PBEsol": -1.85, "LDA": -1.33}, {"member": "n = 4 (Zr28Ti4O64)", "r²SCAN+rVV10": -4.82, "r²SCAN": -6.93, "PBEsol": -4.08, "LDA": -2.34}], "agreement": {"margin": 0.05, "all methods": {"on_each_member's_sign": {"agree": 3, "disagree": 0}, "on_each_pair's_order": {"agree": 2, "disagree": 1}}, "r²SCAN against r²SCAN+rVV10": {"on_each_member's_sign": {"agree": 3, "disagree": 0}, "on_each_pair's_order": {"agree": 2, "disagree": 1}, "mean_difference": -0.987, "mean_absolute_difference_as_percent_of_the_mean_size": 31.3, "mean_absolute_difference_in_changes_between_members_as_percent_of_their_mean_size": 76.3}, "PBEsol against r²SCAN+rVV10": {"on_each_member's_sign": {"agree": 3, "disagree": 0}, "on_each_pair's_order": {"agree": 3, "disagree": 0}, "mean_difference": 0.45, "mean_absolute_difference_as_percent_of_the_mean_size": 14.3, "mean_absolute_difference_in_changes_between_members_as_percent_of_their_mean_size": 22.5}, "LDA against r²SCAN+rVV10": {"on_each_member's_sign": {"agree": 3, "disagree": 0}, "on_each_pair's_order": {"agree": 3, "disagree": 0}, "mean_difference": 1.3, "mean_absolute_difference_as_percent_of_the_mean_size": 41.3, "mean_absolute_difference_in_changes_between_members_as_percent_of_their_mean_size": 79.4}}}, {"quantity": "the tetragonal phase's static permittivity normal to the film, with its fourfold axis at about 55° to the film's normal", "methods_and_checks": ["DFT, for one domain at 0 K, from structures that the learned potential PET-MAD proposed. Each functional has its own relaxations. Against measurements, the static permittivity of stress-free cells in r²SCAN+rVV10 had errors of −31 to +145% (8 values) in HfO2 and its alloys and −11 to +27% (6 values) in ZrO2 and its alloys."], "members": [{"member": "n = 0 (Zr32O64)", "r²SCAN+rVV10": 50.9, "r²SCAN": 59.2, "PBEsol": 53.3, "LDA": 40.9}, {"member": "n = 2 (Zr30Ti2O64)", "note": "In r²SCAN the tetragonal cell has distorted with the cell's own period, and only 73% of the Hf and Zr that could have eight bonds keep them. That can halve its permittivity. The other methods are in a less distorted form.", "r²SCAN+rVV10": 38.0, "r²SCAN": 40.7, "PBEsol": 40.6, "LDA": 37.5}, {"member": "n = 4 (Zr28Ti4O64)", "note": "In r²SCAN+rVV10, r²SCAN and PBEsol the tetragonal cell has distorted with the cell's own period, and only 68 to 79% of the Hf and Zr that could have eight bonds keep them. That can halve its permittivity.", "r²SCAN+rVV10": 49.1, "r²SCAN": 57.8, "PBEsol": 54.3, "LDA": 46.8}], "agreement": {"margin": 0.5, "all methods": {"on_each_member's_sign": {"agree": 3, "disagree": 0}, "on_each_pair's_order": {"agree": 2, "disagree": 1}}, "r²SCAN against r²SCAN+rVV10": {"on_each_member's_sign": {"agree": 3, "disagree": 0}, "on_each_pair's_order": {"agree": 3, "disagree": 0}, "mean_difference": 6.57, "mean_absolute_difference_as_percent_of_the_mean_size": 14.3, "mean_absolute_difference_in_changes_between_members_as_percent_of_their_mean_size": 46.5}, "PBEsol against r²SCAN+rVV10": {"on_each_member's_sign": {"agree": 3, "disagree": 0}, "on_each_pair's_order": {"agree": 2, "disagree": 1}, "mean_difference": 3.4, "mean_absolute_difference_as_percent_of_the_mean_size": 7.4, "mean_absolute_difference_in_changes_between_members_as_percent_of_their_mean_size": 21.7}, "LDA against r²SCAN+rVV10": {"on_each_member's_sign": {"agree": 3, "disagree": 0}, "on_each_pair's_order": {"agree": 2, "disagree": 1}, "mean_difference": -4.27, "mean_absolute_difference_as_percent_of_the_mean_size": 9.3, "mean_absolute_difference_in_changes_between_members_as_percent_of_their_mean_size": 73.6}}}, {"quantity": "the monoclinic phase's static permittivity normal to the film, with its long axis (when stress-free) at about 55° to the film's normal, its twofold axis at about 55° to the film's normal and the normal within its acute angle", "methods_and_checks": ["DFT, for one domain at 0 K, from structures that the learned potential PET-MAD proposed. Each functional has its own relaxations. Against measurements, the static permittivity of stress-free cells in r²SCAN+rVV10 had errors of −31 to +145% (8 values) in HfO2 and its alloys and −11 to +27% (6 values) in ZrO2 and its alloys."], "members": [{"member": "n = 0 (Zr32O64)", "note": "In every method the monoclinic cell lies 32 to 38% of the way from the pure phase to the tetragonal phase, so its permittivity can be far from an undistorted one's.", "r²SCAN+rVV10": 22.9, "r²SCAN": 22.9, "PBEsol": 23.2, "LDA": 22.7}, {"member": "n = 2 (Zr30Ti2O64)", "note": "In every method the monoclinic cell lies 28 to 36% of the way from the pure phase to the polar phase or the tetragonal phase, so its permittivity can be far from an undistorted one's.", "r²SCAN+rVV10": 23.3, "r²SCAN": 23.4, "PBEsol": 23.8, "LDA": 23.2}, {"member": "n = 4 (Zr28Ti4O64)", "note": "In every method the monoclinic cell lies 27 to 34% of the way from the pure phase to the polar phase or the tetragonal phase, so its permittivity can be far from an undistorted one's.", "r²SCAN+rVV10": 27.9, "r²SCAN": 28.4, "PBEsol": 28.4, "LDA": 27.3}], "agreement": {"margin": 0.3, "all methods": {"on_each_member's_sign": {"agree": 3, "disagree": 0}, "on_each_pair's_order": {"agree": 3, "disagree": 0}}, "r²SCAN against r²SCAN+rVV10": {"on_each_member's_sign": {"agree": 3, "disagree": 0}, "on_each_pair's_order": {"agree": 3, "disagree": 0}, "mean_difference": 0.2, "mean_absolute_difference_as_percent_of_the_mean_size": 0.8, "mean_absolute_difference_in_changes_between_members_as_percent_of_their_mean_size": 10.0}, "PBEsol against r²SCAN+rVV10": {"on_each_member's_sign": {"agree": 3, "disagree": 0}, "on_each_pair's_order": {"agree": 3, "disagree": 0}, "mean_difference": 0.433, "mean_absolute_difference_as_percent_of_the_mean_size": 1.8, "mean_absolute_difference_in_changes_between_members_as_percent_of_their_mean_size": 4.0}, "LDA against r²SCAN+rVV10": {"on_each_member's_sign": {"agree": 3, "disagree": 0}, "on_each_pair's_order": {"agree": 3, "disagree": 0}, "mean_difference": -0.3, "mean_absolute_difference_as_percent_of_the_mean_size": 1.2, "mean_absolute_difference_in_changes_between_members_as_percent_of_their_mean_size": 10.0}}}]}